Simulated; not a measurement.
{"formula": "BaPd6Al12", "space_group": "R-3m", "property": "plasma frequency and Fermi velocity", "method": {"name": "r²SCAN", "program": "The DFT code and BoltzTraP2 26.3.1", "known_error": "In our tests on 28 metals, its plasma frequencies missed the measured ones by 13% in the median and were mostly too high, most of all in the magnets Fe and FeSn, at 1.7 and 2.6 times the measured."}, "notes": ["BoltzTraP2 interpolated the bands from 1335 irreducible k-points. The sums over the Fermi surface are at 300 K, without spin–orbit coupling. The plasma frequency is Drude's, unscreened. All electrons are taken to have one mean free path λ, which isn't calculated. Correlations that make electrons heavier are left out."], "structure": {"cell": {"a": 11.424, "c": 8.787}, "sites": [["Ba", "3a", 0, 0, 0], ["Pd", "18h", 0.1414, 0.8586, 0.5853], ["Al", "18g", 0.382, 0, 0.5], ["Al", "18h", 0.0881, 0.9119, 0.3266]], "relaxed_in": "r²SCAN", "starting_structure": "a calculated one from the Alexandria database"}, "values": {"plasma_frequency_eV": 2.3, "rms_fermi_velocity_1e5_m_per_s": 3.97, "resistivity_times_mean_free_path_1e-16_ohm_m2": 40.7, "lowest_plasma_frequency_eV": 1.97, "highest_plasma_frequency_eV": 2.85, "resistivity_times_mean_free_path_along_best_axis_1e-16_ohm_m2": 28.2, "resistivity_times_mean_free_path_along_worst_axis_1e-16_ohm_m2": 52.2}, "ground_state": {"method": "r²SCAN", "program": "dft", "energy_above_hull_meV_per_atom": 59, "magnetic_order": "none"}, "notes_on_the_results": {"notes": ["The plasma frequency is 1.97 eV in the ab plane and 2.85 along c, with a root mean square of 2.30. On their own k-mesh, these sums have 0.22 states per eV and atom at the Fermi level.", "The resistivity times λ is 52.2 × 10⁻¹⁶ Ω m² in the ab plane and 28.2 along c, with a harmonic mean of 40.7."]}, "run_times": {"this_property": ["r²SCAN single point with band energies, 10 runs (19 atoms, 175 k-points): from 9 s (bands at 34 k-points) to 59 s (bands at 320 k-points) on 16 vCPUs (AMD EPYC), summing to 5.9 min.", "BoltzTraP2, band interpolation and Boltzmann transport, 5 runs (19 atoms): from 3 s (4 bands, 34 irreducible k-points) to 15 s (6 bands, 1,335 irreducible k-points) on 4 vCPUs (AMD EPYC), summing to 34 s.", "Together these used 97 vCPU-minutes."]}}